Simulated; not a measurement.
{"formula": "Cs3HgCl5", "space_group": "Pnma", "property": "surface energy and band edges", "of": {"face": "(0 1 1)", "termination": "Cl, with Cl at 0.87 Å and Cs at 1.13 Å beneath it as cut"}, "method": {"name": "r²SCAN+rVV10 on a slab, with HSE06 for the band edges that are marked so", "program": "dft", "known_error": "In our tests on ten faces, ionisation energies were on average 0.4 eV off in HSE06 and 0.8 in r²SCAN, and up to 1.1 and 1.7 too low (MgO), and seven faces' affinities 0.3 and 0.4 eV off on average, and up to 0.9 and 1.2; the surface energy is untested."}, "notes": ["The band edges are the crystal's own, and leave out the face's states in the gap.", "The cut parts a slightly buckled plane of atoms, and a face that ends in the whole plane can have very different values.", "The cut breaks 16.1 Cs–Cl (3.32 to 3.72 Å) bonds per nm², for the two new faces together.", "The slab is bare and stoichiometric. A learned potential (PET-OMat) chose its cut and starting positions, from which r²SCAN+rVV10 relaxed it, with its middle held. A reconstruction may have been missed.", "The values leave out spin–orbit coupling.", "The remaining notes are on the crystal's structure and ground state.", "The gap of a halide in r²SCAN+rVV10 is typically 25 to 35% too narrow, by our tests."], "structure": {"cell": {"a": 8.689, "b": 10.808, "c": 13.346}, "sites": [["Cs", "4c", 0.0844, 0.25, 0.0504], ["Cs", "8d", 0.0849, 0.0203, 0.3343], ["Hg", "4c", 0.2126, 0.25, 0.6174], ["Cl", "4c", 0.1122, 0.25, 0.7932], ["Cl", "4c", 0.3296, 0.25, 0.2609], ["Cl", "4c", 0.4644, 0.25, 0.9896], ["Cl", "8d", 0.1875, 0.5452, 0.0697]], "relaxed_in": "r²SCAN+rVV10", "starting_structure": "a calculated one from the Materials Project", "slab": {"atoms": 108, "thickness_A": 25.2, "surface_cell": {"a": 8.69, "b": 17.17, "gamma": 90.0}}}, "values": {"surface_energy_J_per_m2": 0.27, "ionisation_energy_eV": 6.83, "electron_affinity_eV": 3.49, "ionisation_energy_hse06_eV": 7.4, "electron_affinity_hse06_eV": 3.14, "gap_at_face_eV": 2.86, "filled_surface_states_above_valence_top_eV": 0.48, "tensile_surface_stress_averaged_over_directions_N_per_m": -0.1, "outer_atoms_move_out_from_slab_middle_A": {"Cl": -0.49}}, "ground_state": {"method": "r²SCAN+rVV10", "program": "dft", "energy_above_hull_meV_per_atom": 8, "magnetic_order": "none"}, "notes_on_the_results": {"notes": ["Another cut of this face gives 0.21 J/m²."]}, "run_times": {"this_property": ["The learned potential PET-OMat, first guess at the structure, which DFT may not use (36 atoms): 16 s on 4 vCPUs (AMD EPYC).", "The learned potential PET-OMat, screening and relaxations of candidate slabs, 4 runs: from 64 s (at most 128 atoms, 1 face) to 13 min (at most 128 atoms, 13 faces) on 16 vCPUs, summing to 20 min.", "r²SCAN+rVV10 relaxation in a fixed cell, 10 runs (cell with vacuum): from 36 s to 2.5 min (both of those: 72 atoms, 4 k-points, 6 steps) on 16 vCPUs, summing to 13 min.", "r²SCAN+rVV10 single point, 17 runs: from 7 s (36 atoms, 18 k-points) to 2.9 min (108 atoms, 6 k-points, cell with vacuum) on 16 vCPUs, summing to 16 min.", "r²SCAN+rVV10 single point (36 atoms, 2 k-points, cell with vacuum): 51 s on 4 vCPUs (Intel Xeon).", "r²SCAN+rVV10 single point with band energies, 6 runs: from 11 s (36 atoms, 8 k-points, bands at 1 k-point) to 4.8 min (108 atoms, 6 k-points, bands at 14 k-points, cell with vacuum) on 16 vCPUs, summing to 14 min.", "HSE06 single point (36 atoms, 4 k-points): 23 s on 32 vCPUs (AMD EPYC).", "HSE06 single point, 5 runs (cell with vacuum): from 63 s (36 atoms, 2 k-points) to 3.6 min (72 atoms, 2 k-points) on 16 vCPUs, summing to 11 min.", "Together these used 20 vCPU-hours.", "These runs were for 5 cuts of its faces together."]}}